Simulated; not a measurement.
{"title": "AlCl₃ leaving (*Cl)₂(*N)AlCl, on bare AlN(10-10) (after 3 Cl₂)", "sort": "desorption of a product", "process": "chemical etching, by neutral molecules or atoms in a vacuum, with no ions, light or solvent", "equation": "(*Cl)₂(*N)AlCl → the surface without it + AlCl₃(g)", "notation": "A star marks an atom that is bound to the rest of the solid, a dot a dangling bond, and (g) one molecule or atom in the gas.", "surface": "bare AlN(10-10). The surface had already been through *Al + *N + Cl₂(g) → *Al–Cl + *N–Cl. Then came *AlCl + *N + Cl₂(g) → *AlCl–Cl + *N–Cl. Then came *AlCl₂ + *N + Cl₂(g) → *AlCl₂–Cl + *N–Cl. Each earlier step gave the lowest such product that a search found, whatever its barrier. A freer search of one of those steps ended with another bond broken, and the search for this step didn't start from that form, whatever its energy.", "series": [{"series": "A surface atom desorbs with its end groups (the earlier steps: 3 × Cl₂ on one cation; what leaves with it: Cl₃)", "what_changes": "the surface and its site", "here": "bare AlN(10-10); Al"}], "method": {"slab": "The slab was cut from the bulk crystal, with 4 bilayers and a bare, relaxed back. The lowest 2 are held. For this record DFT relaxed all but the 48 held atoms of the slab's 102 (Al₄₈N₄₈Cl₆), in a periodic cell of 10.56 by 9.95 Å at 118° (0.93 nm²) that is 25 Å high.", "dft": "Plane-wave PAW DFT, with a cutoff of 510 eV (around which the plane waves fade out), the Γ point alone, Gaussian smearing of 0.01 eV and a dipole correction. Each gas is one molecule in a box, at the same cutoff. Structures were converged on r²SCAN+rVV10's own forces, to 0.03 eV/Å unless a doubt says otherwise, by our optimiser, in which a learned potential only chooses the next point. Each energy is then a single point with a search for lower electronic states, magnetic ones included. The values in HSE06-D3(BJ), rev-vdW-DF2, RPBE and ωB97M-V are such single points on r²SCAN+rVV10's structures, and not those methods' own minima or saddles. RPBE has no dispersion term, so can put a state that dispersion binds, as it does a large adsorbed molecule, far too high.", "search": "Paths were searched with the potential PET-MAD (PET-MAD-S 1.6, learned from r²SCAN without spin), with D3(BJ) added. From 1 choice of reacting atoms it relaxed 80 poses with the bonds half made, tried to climb from 9 of them to saddles, and drove the bonds from 10 other starts, and found 8 paths, repeats included. One of the lowest paths was then tried in DFT. A lower path, or another reaction altogether, may exist. Beside those counts, a second search from 24 new starts, with another learned potential, offered DFT no further path. The lowest product was also sought by a second search, from new starts.", "zero_point_terms": "They are harmonic, from the vibrations of 16 atoms at and around the reacting bonds, with all the others held.", "warnings": "The optimiser's points go through the program's interface for dynamics, which can warn of a trajectory's energy whenever the search jumps to an unrelated structure. A real change of electronic state at a given structure shows against its single point, and is then listed as a doubt."}, "known_errors": ["This sort of step hasn't been checked against measurements. Where 17 saddles from the same search were set against experiments, mostly for small molecules on silicon and metals, r²SCAN+rVV10's energy from the gas was off by 0.38 eV on average (70% of their mean size), and too low in 16.", "In a random 44 steps with a whole barrier, a harder search from another seed moved that by a mean 0.04 eV (3%), and lowered no highest saddle by over 0.05 eV, but in two it found only a barrier 0.3 or 0.5 eV (5 or 48%) higher. Of eight with a partial or stray path, it lowered one by 1.05 eV (75% of those barriers' mean). Of 11 with no barrier, it gave a saddle in one. ", "Energies are electronic ones, extrapolated to no smearing, with no zero-point, thermal or entropy terms and no spin–orbit coupling. They hold for this slab and coverage, and the slab's size wasn't varied for this case.", "A surface that earlier steps prepared may not be in its lowest form. "], "reacting_bonds": {"mechanism_searched": "The reacting Al atom and its Cl₃ are drawn away from every atom that holds them. They may rest on others before they desorb.", "site_and_mechanism": "directly", "bonds_to_break": ["Al85–N91", "Cl97–Al87", "Cl99–Al90"]}, "outcome": "No saddle was found. The atoms were dragged into the product's bonding, and fell out of it when they were let go. So as far as it was followed, the step needs only the rise to the products apart. The rest of the way to the gas wasn't calculated.", "values": [{"quantity": "rise with no saddle", "definition": "The energy of the products apart less that of the surface before the step. r²SCAN+rVV10 found no saddle on the way. The other methods didn't test for one.", "eV": {"r²SCAN+rVV10": 2.6, "HSE06-D3(BJ)": 2.76, "rev-vdW-DF2": 2.43, "RPBE": 1.08, "ωB97M-V": 2.61}, "agreement": "The slab's 4 methods with dispersion span 0.33 eV, or 13% of r²SCAN+rVV10's value.", "zero_point_term_to_add_eV": {"r²SCAN+rVV10": -0.01}}, {"quantity": "reaction energy", "definition": "The energy of the products apart less that of the surface before the step. It's negative where the step releases energy. The surface after is the lowest of 4 relaxed forms.", "eV": {"r²SCAN+rVV10": 2.6, "HSE06-D3(BJ)": 2.76, "rev-vdW-DF2": 2.43, "RPBE": 1.08, "ωB97M-V": 2.61}, "agreement": "The slab's 4 methods with dispersion agree on the sign, and span 0.33 eV, or 13% of r²SCAN+rVV10's value. RPBE, without dispersion, has the same sign as r²SCAN+rVV10.", "zero_point_term_to_add_eV": {"r²SCAN+rVV10": -0.01}}], "notes": ["A separate search over sites and conformers found no product of this equation alone that lies more than 0.05 eV below this path's."], "states": {"about": "All of these are r²SCAN+rVV10's, unless a key names another method. An atom's number is its place in the cell, and a bonded neighbour is any atom within about 1.3 times the sum of the covalent radii, which at a saddle can be a mere contact. Energies count from the surface before the step, with any arriving gas far away. A slab's gap and edges are those of the whole thin slab at its k-points, surface states and underside included, so they aren't the material's own. Where a molecule has no bound empty level, its LUMO is a state of its box. The dipole is the whole cell's, and is positive where its positive end is on top.", "in_order": [{"state": "the surface before the step", "is": "a minimum", "energy_eV": 0.0, "lengths_Å": {"Al85–N91": 1.94, "Cl97–Al87": 2.29, "Cl99–Al90": 2.42}, "bonded_neighbours_Å": {"Al85": "N91 1.94, Cl101 2.15, Cl99 2.24, Cl97 2.34", "Al87": "N81 1.77, N83 1.86, N93 1.94, Cl97 2.29", "Al90": "N79 1.79, N96 1.80, N84 1.92, Cl99 2.42", "N91": "Cl98 1.88, Al85 1.94, Al76 2.00, Al74 2.07", "Cl97": "Al87 2.29, Al85 2.34", "Cl99": "Al85 2.24, Al90 2.42"}, "bader_charges_e": {"Al85": 2.47, "Al87": 2.49, "Al90": 2.48, "N91": -1.56, "Cl97": -0.86, "Cl99": -0.86}, "gap_eV": {"r²SCAN+rVV10": 1.35, "HSE06-D3(BJ)": 2.32}, "band_edges_from_the_vacuum_eV": {"r²SCAN+rVV10": {"highest_filled": -5.97, "lowest_empty": -4.62}, "HSE06-D3(BJ)": {"highest_filled": -6.43, "lowest_empty": -4.11}}, "dipole_e_Å": -0.29}, {"state": "the path's start", "is": "a minimum", "energy_eV": 0.0, "lengths_Å": {"Al85–N91": 1.94, "Cl97–Al87": 2.29, "Cl99–Al90": 2.41}}, {"state": "the path's end", "is": "no minimum, but the point to which the atoms were dragged", "energy_eV": 2.33, "lengths_Å": {"Al85–N91": 4.87, "Cl97–Al87": 4.47, "Cl99–Al90": 4.88}}, {"state": "the surface after the step", "is": "a minimum", "bonded_neighbours_Å": {"Al87": "N81 1.73, N83 1.81, N93 1.89", "Al90": "N79 1.76, N96 1.78, N84 1.88", "N91": "Cl98 1.79, Al76 1.86, Al74 1.89"}, "bader_charges_e": {"Al87": 2.44, "Al90": 2.44, "N91": -1.42}, "gap_eV": {"r²SCAN+rVV10": 2.35, "HSE06-D3(BJ)": 3.4}, "band_edges_from_the_vacuum_eV": {"r²SCAN+rVV10": {"highest_filled": -5.2, "lowest_empty": -2.85}, "HSE06-D3(BJ)": {"highest_filled": -5.7, "lowest_empty": -2.31}}, "dipole_e_Å": 0.09}, {"state": "the leaving gas", "is": "a molecule of AlCl₃", "bonded_neighbours_Å": {"Al85": "Cl97 2.07, Cl101 2.07, Cl99 2.07", "Cl97": "Al85 2.07", "Cl99": "Al85 2.07"}, "bader_charges_e": {"Al85": 2.44, "Cl97": -0.81, "Cl99": -0.81}, "homo_lumo_gap_eV": {"r²SCAN+rVV10": 6.52, "HSE06-D3(BJ)": 7.15}}]}, "structures": {"about": "Positions in Å of the reacting groups and the atoms that hold them, with the vacuum along +z. The minima and saddles are r²SCAN+rVV10's. The slab is periodic in its plane, so two bonded atoms may be printed a cell apart.", "the path's start": "Al74 -4.73 8.66 14.05; Al76 -1.93 10.17 14.02; N79 -3.30 6.05 13.94; N81 -0.47 7.60 13.94; N83 2.22 8.97 14.09; N84 -5.96 4.60 14.07; Al85 -2.46 7.84 16.59; Al87 0.56 8.70 14.88; Al90 -4.86 5.98 14.82; N91 -3.10 9.09 15.25; N93 -0.27 10.46 14.89; N96 -5.80 7.51 14.89; Cl97 -0.14 7.96 16.93; Cl98 -3.88 10.33 16.43; Cl99 -3.68 5.99 16.92; Cl101 -2.74 8.54 18.60", "the surface after the step": "Al74 -0.03 -0.06 14.07; Al76 2.71 1.44 14.02; N79 1.37 -2.79 13.95; N81 4.24 -1.22 13.96; N83 6.95 0.22 14.03; N84 -1.31 -4.18 14.04; Al87 5.27 -0.01 14.67; Al90 -0.24 -2.78 14.68; N91 1.51 0.45 15.04; N93 4.43 1.67 14.87; N96 -1.11 -1.25 14.89; Cl98 0.89 1.42 16.40"}, "run_times": ["search for the lowest product with the learned potential PET-MAD and D3(BJ), 6 runs (98 to 102 atoms): 182 to 288 s each on 16 vCPUs (AMD EPYC, Intel Xeon).", "r²SCAN+rVV10 relaxation, with the learned potential PET-MAD choosing the steps, 15 runs (96 to 102 atoms): 19 to 44 s each on 16 vCPUs (AMD EPYC).", "r²SCAN+rVV10 single point, with a search for lower electronic states, 18 runs (96 to 102 atoms): 24 to 73 s each on 16 vCPUs (AMD EPYC, Intel Xeon).", "r²SCAN+rVV10 relaxation of a molecule in the DFT code, with the learned potential PET-MAD choosing the steps, 3 runs (2 to 4 atoms): 10 to 19 s each on 8 vCPUs (AMD EPYC).", "r²SCAN+rVV10 single point of a molecule in the DFT code, with a search for lower electronic states, 3 runs (2 to 4 atoms): 13 to 18 s each on 8 vCPUs (AMD EPYC).", "relaxations with the learned potential PET-MAD and D3(BJ) (102 atoms): 219 s on 8 vCPUs (Intel Xeon).", "search for the step's paths with the learned potential PET-MAD and D3(BJ) (102 atoms): 1,621 s on 16 vCPUs (AMD EPYC).", "starts for a second search with the learned potential PET-MAD and D3(BJ) (102 atoms): 162 s on 8 vCPUs (AMD EPYC).", "searches for saddles and their ends with a learned potential, and not DFT (102 atoms): 50 s on one shared H100.", "r²SCAN+rVV10 search for saddles and their ends in the DFT code, with the learned potential PET-MAD choosing the steps (102 atoms): 269 s on 16 vCPUs (AMD EPYC).", "first guesses at the step's saddles with the learned potential PET-MAD and D3(BJ) (102 atoms): 152 s on 16 vCPUs (Intel Xeon).", "relaxations with a learned potential, and not DFT (98 atoms): 6 s on one shared H100.", "checks of the proposed structures with the learned potential PET-MAD and D3(BJ) (102 atoms): 25 s on 8 vCPUs (Intel Xeon).", "rev-vdW-DF2 single point of a molecule in the DFT code, with a search for lower electronic states (4 atoms): 24 s on 8 vCPUs (Intel Xeon).", "RPBE single point of a molecule in the DFT code, with a search for lower electronic states (4 atoms): 7 s on 8 vCPUs (AMD EPYC).", "HSE06-D3(BJ) single point of a molecule in the DFT code, with a search for lower electronic states (4 atoms): 24 s on 8 vCPUs (Intel Xeon).", "ωB97M-V single point of a molecule in the DFT code, with a search for lower electronic states (4 atoms): 56 s on 8 vCPUs (Intel Xeon).", "rev-vdW-DF2 single point, with a search for lower electronic states, 2 runs (98 to 102 atoms): 29 to 38 s each on 16 vCPUs (AMD EPYC).", "RPBE single point, with a search for lower electronic states, 2 runs (98 to 102 atoms): 14 to 21 s each on 16 vCPUs (AMD EPYC).", "HSE06-D3(BJ) single point, with a search for lower electronic states (102 atoms): 13 s on one H100.", "ωB97M-V single point, with a search for lower electronic states, 2 runs (98 to 102 atoms): 19 to 20 s each on one H200.", "HSE06-D3(BJ) single point, with a search for lower electronic states (98 atoms): 14 s on one H200.", "r²SCAN+rVV10 force constants by finite differences in the DFT code, 2 runs (98 to 102 atoms): 269 to 361 s each on 16 vCPUs (AMD EPYC).", "r²SCAN+rVV10 force constants by finite differences in the DFT code (4 atoms): 54 s on 8 vCPUs (AMD EPYC)."]}